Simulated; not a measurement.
{"formula": "Na2Zn(SO4)2·4H2O", "space_group": "P2_1/c", "property": "refractive index and optical absorption", "method": {"name": "r²SCAN by independent particles, moved to HSE06's gap, without excitons, local fields, phonons or spin–orbit coupling", "program": "dft", "known_error": "In our tests on 54 crystals with direct gaps over 1.2 eV, it missed the refractive index measured below the gap by 3% on average, while Abbe numbers were about a quarter too high, and absorption near the edge was often only half the measured."}, "notes": ["The onsets share the error of HSE06's gap. In our tests on 19 crystals other than halides to which it gave over 6 eV, HSE06 missed the measured gap, mostly an edge of absorption, by 0.65 eV on average, and was usually too narrow.", "The remaining notes are on the crystal's structure and ground state.", "The gap in r²SCAN is typically 20 to 30% too narrow, by our tests."], "structure": {"cell": {"a": 5.468, "b": 8.221, "c": 11.028, "beta": 99.56}, "sites": [["Na", "4e", 0.1214, 0.0728, 0.3639], ["Zn", "2a", 0, 0, 0], ["H", "4e", 0.2205, 0.6375, 0.3421], ["H", "4e", 0.2372, 0.7231, 0.0125], ["H", "4e", 0.233, 0.0531, 0.8189], ["H", "4e", 0.3253, 0.6969, 0.6378], ["S", "4e", 0.3791, 0.213, 0.6369], ["O", "4e", 0.1226, 0.5364, 0.3349], ["O", "4e", 0.1755, 0.7155, 0.5773], ["O", "4e", 0.2145, 0.0839, 0.5795], ["O", "4e", 0.3224, 0.1297, 0.0729], ["O", "4e", 0.3569, 0.2291, 0.7695], ["O", "4e", 0.3563, 0.673, 0.8692]], "relaxed_in": "r²SCAN", "starting_structure": "a measured one from the Crystallography Open Database"}, "values": {"refractive_index_at_long_wavelengths": 1.53, "electronic_permittivity": 2.34, "refractive_index_at_589_nm": 1.54, "refractive_index_at_589_nm_by_polarisation": {"at 37° from c": 1.53, "at 46° from a": 1.54, "along b": 1.55}, "birefringence_at_long_wavelengths": 0.01, "birefringence_at_589_nm": 0.011, "abbe_number": 84, "onset_of_direct_absorption_at_1_per_μm_eV": 7.97, "onset_above_band_gap_eV": 1.05, "onset_of_direct_absorption_at_10_per_μm_eV": 8.9, "direct_absorption_at_589_nm_per_μm": 0, "efficiency_of_an_ideal_solar_cell_0.5_μm_thick_by_direct_absorption_percent": 0.0}, "measured": ["Measured: refractive index 1.515 (at 589 nm, greatest principal value).", "Measured: refractive index 1.511 (at 589 nm, middle principal value).", "Measured: refractive index 1.508 (at 589 nm, least principal value)."], "ground_state": {"method": "r²SCAN", "program": "dft", "energy_above_hull_meV_per_atom": 0, "magnetic_order": "none"}, "notes_on_the_results": {"notes": ["Every transition is moved up by 1.25 eV, which makes the least direct gap 7.02 eV, as in HSE06. The band gap in HSE06 is 6.92 eV, and without phonons nothing is absorbed between the two.", "The transition across r²SCAN's least direct gap, at Γ, is weak: its Kane energy 2|p|²/m is 0.04 eV, as a mean over polarisations. That is summed over the 5 transitions within about 0.03 eV of the lowest. The first transition at that point whose mean Kane energy is 1 eV or more lies 1.55 eV higher.", "Direct absorption that is under 1 per μm, but can still matter in a thick piece, begins at the least direct gap of 7.02 eV.", "Some polarisation reaches 1 per μm at 7.92 eV, and at 8.05 eV all of them do, a spread of 0.13 eV. The first polarisation lies at 3° from c and the last along a, 84° apart.", "Up to 14 eV, the mean ε₂, smoothed by 0.1 eV, has a peak of 3.3 at 10.9 eV."]}, "run_times": {"this_property": ["HSE06 single point with band energies (50 atoms, 18 k-points, bands at 6 k-points): 48 s on 16 vCPUs (AMD EPYC).", "r²SCAN single point with independent-particle optics, 2 runs (50 atoms, 32 k-points): 21 s (1 k-point for the optics, 87 empty bands) and 12 min (127 empty bands, k·p interpolation between the k-points) on 16 vCPUs (AMD EPYC).", "Together these used 3.4 vCPU-hours."]}}